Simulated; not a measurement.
{"formula": "C14H10BrNO2", "space_group": "Cc", "property": "spin–orbit splittings at the band edges", "method": {"name": "r²SCAN with spin–orbit coupling", "program": "dft", "known_error": "In our tests on 11 semiconductors with no atom heavier than tellurium, r²SCAN's split-off energies were typically 5% under the measured ones (in Carrier and Wei, arXiv:cond-mat/0403409), while its gaps are usually too narrow, and its spin splittings have had only one test against measurement (Sakano et al., arXiv:1205.3005)."}, "notes": ["The bands, and so the gap, were made self-consistent with spin–orbit coupling, with no atom moved.", "Coordinates of k are in the reciprocal axes of the conventional cell.", "The remaining notes are on the crystal's structure and ground state.", "In a crystal of molecules, the gap in r²SCAN+rVV10 was typically 35 to 45% narrower than by G₀W₀ in our tests."], "values": {"r²SCAN_gap_without_the_coupling_eV": 3.04, "r²SCAN_gap_with_the_coupling_eV": 3.04, "valence_top_at": "near k = (0.58, 0, −0.46)", "conduction_bottom_at": "zone-boundary point k = (0, 1, 0)", "valence_spin_splitting_meV": 0, "conduction_spin_splitting_meV": 0, "conduction_spin_splitting_coefficient_α_eV_Å": "under 0.05"}, "structure": {"cell": {"a": 9.208, "b": 22.428, "c": 7.001, "beta": 124.46}, "sites": [["C", "4a", 0, 0.0027, 0], ["C", "4a", 0.0046, 0.3583, 0.684], ["C", "4a", 0.0018, 0.0644, 0.9879], ["C", "4a", 0.1471, 0.2744, 0.0374], ["C", "4a", 0.1561, 0.3272, 0.7471], ["C", "4a", 0.1722, 0.0201, 0.5681], ["C", "4a", 0.1779, 0.0842, 0.046], ["C", "4a", 0.2013, 0.4956, 0.3766], ["C", "4a", 0.2026, 0.4334, 0.364], ["C", "4a", 0.2293, 0.2854, 0.9248], ["C", "4a", 0.3511, 0.4715, 0.9458], ["C", "4a", 0.3535, 0.4024, 0.421], ["C", "4a", 0.4209, 0.1518, 0.2974], ["C", "4a", 0.497, 0.1945, 0.4752], ["H", "4a", 0.0813, 0.4822, 0.8304], ["H", "4a", 0.0826, 0.4091, 0.3072], ["H", "4a", 0.172, 0.1026, 0.897], ["H", "4a", 0.1982, 0.2415, 0.1734], ["H", "4a", 0.2178, 0.3362, 0.6565], ["H", "4a", 0.2476, 0.1165, 0.3633], ["H", "4a", 0.3493, 0.2618, 0.9782], ["H", "4a", 0.3517, 0.4233, 0.9551], ["H", "4a", 0.3536, 0.3541, 0.4098], ["H", "4a", 0.4514, 0.1088, 0.0466], ["O", "4a", 0.2243, 0.0713, 0.5987], ["O", "4a", 0.2747, 0.0264, 0.0928], ["N", "4a", 0.2663, 0.1233, 0.235], ["Br", "4a", 0.3895, 0.2117, 0.6346]], "relaxed_in": "r²SCAN+rVV10", "starting_structure": "a measured one from the Crystallography Open Database"}, "ground_state": {"method": "r²SCAN+rVV10", "program": "dft", "energy_above_hull_meV_per_atom": 256, "magnetic_order": "none"}, "notes_on_the_results": {"notes": ["Without the coupling, neither edge is a threefold level that lies clear of the other bands, so no split-off energy is given.", "Spins at the valence edge: the band's two branches lie within 1 meV of each other. The edge lies 0.173 Å⁻¹ from the zone-boundary point k = (0.5, 0.5, −0.5), where time reversal makes them meet, and 1.0 meV higher than the band there. That is more than the splitting, so the edge has been moved by something else, and no linear coefficient describes it.", "Spins at the conduction edge: the band's two branches lie within 1 meV of each other. Near the zone-boundary point k = (0, 1, 0) they have no splitting that is linear in k, or one with a coefficient under 0.05 eV Å.", "The remaining notes are on the crystal's structure and ground state.", "Its volume ends 5% smaller than in the measured structure from which it began. The calculation leaves out thermal and zero-point expansion."]}, "run_times": {"this_property": ["r²SCAN single point, 2 runs (56 atoms): 7 s (20 k-points) and 63 s (80 k-points) on 16 vCPUs.", "r²SCAN single point with band energies, 2 runs (56 atoms, 20 k-points): 44 s (bands at 48 k-points) and 60 s (bands at 63 k-points) on 16 vCPUs (Intel Xeon).", "r²SCAN+SOC single point with band energies (56 atoms, 20 k-points, with a search for the band edges over many further k-points): 4.2 min on 16 vCPUs (Intel Xeon).", "Together these used 1.9 vCPU-hours."]}}